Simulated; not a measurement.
{"formula": "MgIr2Zn", "space_group": "C2/m", "property": "optical response and colour of a metal", "method": {"name": "r²SCAN", "program": "dft", "known_error": "In our tests on 21 metals, its reflectance near 633 nm missed the measured one by 4 percentage points in the median, but by 19 to 28 in copper, TiN and AuAl₂, and in an earlier test by 38 in VN."}, "notes": ["The spectrum is that of independent particles, without local fields or spin–orbit coupling. The free electrons' damping isn't calculated, but taken as 0.1 eV. The transitions between bands are smeared by 0.1 eV, and their lifetimes, which would smooth peaks and dips, are left out.", "A reflectance is a flat surface's at normal incidence, and the colour is that of its mirror reflection in daylight. They and ε are means over polarisations. The film is free-standing and has that mean ε, and the sunlight is AM1.5G. The sphere is far smaller than the wavelength, and a value for a range is a mean over photon energy.", "The lowest plasmon is taken as the first energy at which ε₁ rises through zero with an ε₂ under 2, or under 5 if that zero is sharp. The strongest peak of energy loss can lie far higher. Over 8 eV ε₁ often grazes zero, so the plasmon can be many eV wide, and another zero could have counted. Its energy hasn't been tested against measurement."], "structure": {"cell": {"a": 8.621, "b": 2.814, "c": 4.862, "beta": 101.18}, "sites": [["Mg", "2a", 0, 0, 0], ["Ir", "4i", 0.2459, 0, 0.736], ["Zn", "2d", 0, 0.5, 0.5]], "relaxed_in": "r²SCAN", "starting_structure": "a calculated one from the Alexandria database"}, "values": {"unscreened_plasma_energy_of_free_electrons_eV": 5.32, "least_unscreened_plasma_energy_over_polarisations_eV": 4.21, "polarisation_of_plasmon_and_onset": "in the direction in which the crystal conducts best", "lowest_plasmon_eV": 14.34, "interband_onset_eV": null, "reflectance_percent": {"450 nm": 61, "550 nm": 57, "633 nm": 56, "650 nm": 56}, "permittivity_at_633_nm": {"ε1": 2.4, "ε2": 25}, "interband_ε2": {"0.5 eV": 28, "0.75 eV": 33, "1 eV": 27, "1.25 eV": 20, "1.5 eV": 20, "2 eV": 25, "3 eV": 13, "5 eV": 7.3}, "colour_CIELAB": {"L*": 80, "a*": 0, "b*": -3, "C*": 3}, "sunlight_absorbed_by_an_opaque_piece_percent": 40, "daylight_through_a_10_nm_film_percent": 17, "width_of_hyperbolic_range_eV": 0.0, "absorption_of_a_small_sphere_in_water_um2_per_um3": {"400 to 700 nm": 13, "700 to 1350 nm": 5.8}, "mean_interband_ε2_from_800_to_2500_nm": 26}, "ground_state": {"method": "r²SCAN", "program": "dft", "energy_above_hull_meV_per_atom": 92, "magnetic_order": "none"}, "notes_on_the_results": {"notes": ["The free electrons' plasma energy is 5.32 eV (6.0 along b, 5.6 at 3° from a and 4.2 nearly perpendicular to the ab plane). The plasmon is given for light polarised in the direction in which the crystal conducts best. That polarisation's ε₁ first rises through zero at 1.34 eV, but with an ε₂ of 13 that is too damped to count as a plasmon. The lowest zero that is sharp, or has little loss, is the plasmon at 14.34 eV.", "Up to 8 eV, the mean ε₂ of the transitions between bands has local peaks of 26 at 1.8 eV and 8.4 at 5.7 eV. For light polarised in the direction in which the crystal conducts best, the ε₂ of the transitions between bands is already over 1 at 0.3 eV, the lowest energy that is looked at, so no onset is given. A clear window, in which it stays under 1 just above the plasmon, is looked for only where the plasmon lies under 5 eV.", "At 633 nm, depending on the polarisation, the reflectance runs from 54 to 59%, a contrast of 5 points.", "Between 0.5 and 5 eV, a small sphere of it in water absorbs with its most prominent peak at 1.36 eV, where its cross-section for each volume is 7.4 μm² per μm³ and ε is 0.93 + 13i for the polarisation that absorbs most. By 5 eV that cross-section has risen further, to 51. The sphere's plasmon needs ε₁ near −3.5 and a small ε₂.", "From 3.95 eV to 6.71 eV, ε₁ is negative for one polarisation and positive for another, and that is the widest of several such stretches. But to count as hyperbolic it has to be larger in size than ε₂ in both, and no such range is 0.05 eV wide. Within that stretch it comes nearest at 4.57 eV, where ε is −3.0 + 6.6i perpendicular to the bc plane and 2.5 + 5.6i along b."]}, "run_times": {"this_property": ["r²SCAN single point with independent-particle optics (4 atoms, 1,024 k-points, 60 bands, k·p interpolation between the k-points): 2.4 min on 4 vCPUs (Intel Xeon)."]}}